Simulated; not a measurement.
{"formula": "HfTe3", "space_group": "Cmcm", "property": "relaxed structure and formation energy", "method": {"name": "r²SCAN+rVV10", "program": "dft", "known_error": "On layered crystals in our tests, it missed measured formation enthalpies by 0.08 eV per atom and volumes by 1.9% on average. Its competing phases and elements may have used any of our builds. Put on one zero, their energies agreed within 0.13 meV per atom in nine of ten, but about one magnetic run in fifty ended in another state."}, "notes": ["A learned potential took the relaxation's first steps, and DFT finished it. No distortion of lower symmetry was looked for, except any that an order of spins or orbitals brings, so the crystal may be unstable against one.", "The values with spin–orbit coupling rest on a further run, with no atom moved. All the others leave it out.", "The hull is built from a list of measured and predicted phases of these elements, in the same method. Most of those were relaxed by a learned potential and then loosely by DFT, which in a few left the potential's cell as it was.", "In our tests the cohesive energies of 22 transition metals missed by 0.4 eV per atom on average, and a compound carries its elements' errors in proportion.", "The states at the Fermi level are averaged over about 0.1 eV.", "A label such as Te1 counts that element's sites, in the structure's order.", "The formation energy is relative to hcp Hf and trigonal Te."], "caution": "Some of these results are doubtful; see the notes after them.", "values": {"formation_energy_eV_per_atom": -0.722, "energy_above_hull_meV_per_atom": 19, "cohesive_energy_eV_per_atom": 4.27, "band_gap_eV": 0.0, "states_at_fermi_level_per_eV_per_atom": 0.26, "unenhanced_sommerfeld_coefficient_mJ_per_K2_per_mol_of_atoms": 0.62, "density_g_per_cm3": 7.88, "volume_Å3_per_atom": 29.57, "magnetic_order": "none", "formation_energy_with_spin_orbit_eV_per_atom": -0.719, "band_gap_with_spin_orbit_eV": 0.0, "states_at_fermi_level_with_spin_orbit_per_eV_per_atom": 0.29, "dimensions_of_bonding": 2, "is_polar": false, "nearest_neighbours_Å": {"Te–Te": 2.83, "Hf–Te": 2.94}, "neighbours": {"Hf": "8 Te (6 at 2.94 and 2 at 3.16 Å)", "Te1": "4 Hf (2 at 2.94 and 2 at 3.16 Å)", "Te2": "2 Te at 2.83 and 3.06 Å and 2 Hf at 2.94 Å"}, "shortest_distances_of_other_pairs_Å": {"Hf–Hf": 3.93}, "lowest_mixture_of_other_formulas": [{"formula": "HfTe5", "space_group": "Cmcm", "share_of_atoms": 0.5, "formation_energy_eV_per_atom": -0.503, "structure_is_from": "the Materials Project"}, {"formula": "HfTe2", "space_group": "P-3m1", "share_of_atoms": 0.5, "formation_energy_eV_per_atom": -0.981, "structure_is_from": "the Materials Project"}], "energy_above_that_mixture_meV_per_atom": 19}, "structure": {"cell": {"a": 5.892, "b": 20.447, "c": 3.927}, "sites": [["Hf", "4c", 0, 0.1681, 0.25], ["Te", "4c", 0, 0.7247, 0.25], ["Te", "8g", 0.24, 0.9136, 0.25]], "relaxed_in": "r²SCAN+rVV10", "before_relaxation": {"source": "a calculated one from the Alexandria database", "space_group": "Cmcm", "cell": {"a": 5.954, "b": 21.218, "c": 3.943}, "sites": [["Hf", "4c", 0, 0.1709, 0.25], ["Te", "4c", 0, 0.725, 0.25], ["Te", "8g", 0.2383, 0.9081, 0.25]]}}, "notes_on_the_results": {"notes": ["In a separate calculation of its elastic constants at 0 K, a strain lowered the structure's energy, so it came out mechanically unstable. These values are for it undistorted.", "Through its 8 Te, Hf shares faces with 2 Hf, edges with 4 Hf, and corners with 2 Hf.", "The strongest bonds, judged by their lengths, form layers, and the shortest contact between those is Te–Te at 4.04 Å.", "Another structure of this formula, one from the Materials Project in space group P2_1/m, lies 6 meV per atom below the crystal. That structure has a formation energy of −0.728 eV per atom and 29.2 Å³ per atom, and is listed with 8 atoms in its primitive cell. On its own mesh of k-points, that structure's gap is zero in r²SCAN+rVV10. The Materials Project or the COD lists a sample in that space group.", "No lower state came from starting with parallel spins.", "Its electrons could fill whole bands, but these overlap the next by at least 0.79 eV."]}, "run_times": {"relaxation_and_ground_state": ["The learned potential PET-MAD, first guess at the structure, which DFT may not use (8 atoms): 19 s on 4 vCPUs (AMD EPYC).", "r²SCAN+rVV10 single point, 4 runs (8 atoms): from 14 s (140 k-points, light settings) to 23 s (140 k-points, spin-polarised, light settings) on 4 vCPUs (AMD EPYC), summing to 71 s.", "r²SCAN+rVV10 relaxation, 2 runs (8 atoms): 19 s (160 k-points, 7 steps) and 34 s (400 k-points, 6 steps) on 16 vCPUs (AMD EPYC).", "r²SCAN+rVV10 single point with band energies (8 atoms, 192 k-points, bands at 180 k-points): 14 s on 16 vCPUs (AMD EPYC).", "r²SCAN+rVV10 single point with density of states (8 atoms, 100 k-points, 800-point k-mesh for the density of states): 12 s on 16 vCPUs (AMD EPYC).", "r²SCAN+rVV10+SOC single point with density of states (8 atoms, 100 k-points, 800-point k-mesh for the density of states): 31 s on 16 vCPUs (AMD EPYC).", "Together these used 35 vCPU-minutes."]}}